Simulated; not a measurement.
{"formula": "Ti2Nb3Zn2", "space_group": "C2/m", "property": "relaxed structure and formation energy", "method": {"name": "r²SCAN", "program": "dft", "known_error": "On alloys and other crystals with few anions or none in our tests, it missed measured formation enthalpies by 0.05 eV per atom and volumes by 1.5% on average. Its competing phases and elements may have used any of our builds. Put on one zero, their energies agreed within 0.13 meV per atom in nine of ten, but about one magnetic run in fifty ended in another state."}, "notes": ["A learned potential took the relaxation's first steps, and DFT finished it. No distortion of lower symmetry was looked for, except any that an order of spins or orbitals brings, so the crystal may be unstable against one.", "The hull is built from a list of measured and predicted phases of these elements, in the same method. Most of those were relaxed by a learned potential and then loosely by DFT, which in a few left the potential's cell as it was.", "In our tests the cohesive energies of 22 transition metals missed by 0.4 eV per atom on average, and a compound carries its elements' errors in proportion.", "The states at the Fermi level are averaged over about 0.1 eV.", "A label such as Nb1 counts that element's sites, in the structure's order.", "The formation energy is relative to ω-Ti (lower in r²SCAN than its usual form), bcc Nb and hcp Zn.", "Our list of phases has no other structure of this formula, so none was compared.", "r²SCAN can give a metal moments that are too large, or that the real one lacks, and can choose the wrong order."], "caution": "Some of these results are doubtful; see the notes after them.", "structure": {"cell": {"a": 18.488, "b": 4.462, "c": 2.828, "beta": 89.37}, "sites": [["Ti", "4i", 0.1539, 0, 0.5559], ["Nb", "2a", 0, 0, 0], ["Nb", "4i", 0.4257, 0, 0.7], ["Zn", "4i", 0.2871, 0, 0.0259]], "relaxed_in": "r²SCAN", "before_relaxation": {"source": "a calculated one from the Alexandria database", "space_group": "C2/m", "cell": {"a": 18.372, "b": 4.511, "c": 2.85, "beta": 90.31}, "sites": [["Ti", "4i", 0.1533, 0, 0.5438], ["Nb", "2a", 0, 0, 0], ["Nb", "4i", 0.4256, 0, 0.6791], ["Zn", "4i", 0.288, 0, 0.0342]]}}, "values": {"formation_energy_eV_per_atom": -0.08, "energy_above_hull_meV_per_atom": 70, "cohesive_energy_eV_per_atom": 4.6, "band_gap_eV": 0.0, "states_at_fermi_level_per_eV_per_atom": 0.9, "unenhanced_sommerfeld_coefficient_mJ_per_K2_per_mol_of_atoms": 2.12, "density_g_per_cm3": 7.19, "volume_Å3_per_atom": 16.66, "magnetic_order": "ferromagnetic", "kind_of_order_is_decided_in_this_method": false, "net_moment_μB_per_formula_unit": 2.04, "dimensions_of_bonding": 3, "is_polar": false, "nearest_neighbours_Å": {"Zn–Zn": 2.62, "Nb–Zn": 2.71, "Nb–Nb": 2.76, "Ti–Zn": 2.76}, "neighbours": {"Ti": "6 Zn at 2.76 to 2.97 Å, 6 Nb at 2.77 to 3.39 Å and 2 Ti at 2.83 Å", "Nb1": "10 Nb (4 at 2.76, 2 at 2.83 and 4 at 3.27 Å) and 4 Ti (2 at 3.10 and 2 at 3.27 Å)", "Nb2": "2 Zn at 2.71 and 3.21 Å, 8 Nb at 2.76 to 3.27 Å and 4 Ti (2 at 2.77 and 2 at 3.39 Å)", "Zn": "4 Zn (2 at 2.62 and 2 at 2.83 Å), 2 Nb at 2.71 and 3.21 Å and 6 Ti at 2.76 to 2.97 Å [distorted anticuboctahedron]"}, "lowest_mixture_of_other_formulas": [{"formula": "TiZn", "space_group": "P4/mmm", "share_of_atoms": 0.571, "formation_energy_eV_per_atom": -0.263, "structure_is_by_analogy": true}, {"formula": "Nb", "share_of_atoms": 0.429}], "energy_above_that_mixture_meV_per_atom": 70}, "notes_on_the_results": {"notes": ["The magnetic order is undecided, since the lowest states are too close to rank with confidence."]}, "run_times": {"relaxation_and_ground_state": ["The learned potential PET-MAD, first guess at the structure, which DFT may not use (7 atoms): 16 s on 4 vCPUs (AMD EPYC).", "r²SCAN single point, 6 runs (7 atoms): from 9 s (256 k-points, light settings) to 25 s (256 k-points, spin-polarised, light settings) on 4 vCPUs (AMD EPYC), summing to 1.7 min.", "r²SCAN single point, 16 runs (spin-polarised): from 11 s (14 atoms, 128 k-points, light settings) to 76 s (28 atoms, 156 k-points, light settings) on 16 vCPUs, summing to 6.4 min.", "r²SCAN relaxation, 2 runs (spin-polarised): 17 s (7 atoms, 320 k-points, 5 steps) and 24 s (14 atoms, 160 k-points, 6 steps) on 16 vCPUs (AMD EPYC).", "r²SCAN single point (14 atoms, 160 k-points, spin-polarised, light settings): 32 s on 16 vCPUs (Intel Xeon).", "r²SCAN single point with band energies (7 atoms, 768 k-points, bands at 516 k-points, spin-polarised): 23 s on 16 vCPUs (AMD EPYC).", "Together these used 2.3 vCPU-hours."]}}